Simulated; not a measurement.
{"formula": "C4H12Br4CuN2", "space_group": "C2/c", "property": "band gap", "method": {"name": "HSE06, without phonons or spin–orbit coupling", "program": "dft", "known_error": "In our tests on 44 magnetic insulators of 3d metals, HSE06 missed the measured gap, mostly an edge of absorption, by 0.7 eV on average, and was usually too wide."}, "notes": ["Coordinates of k are in the reciprocal axes of the conventional cell.", "The remaining notes are on the crystal's structure and ground state.", "r²SCAN binds monovalent Cu in halides too weakly against divalent Cu and the metal, by 0.3 to 0.5 eV for each Cu atom in our tests against measurement. So it makes the real CuCl, CuBr and CuI unstable, and halides with less Cu too stable.", "r²SCAN+rVV10 can choose the wrong magnetic order, or give one to a crystal that really has none."], "caution": "The crystal's structure or ground state is in some doubt; see the notes after the results.", "structure": {"cell": {"a": 15.113, "b": 5.719, "c": 13.257, "beta": 94.15}, "sites": [["N", "8f", 0.3278, 0.1407, 0.0468], ["H", "8f", 0.1063, 0.2088, 0.0716], ["H", "8f", 0.1285, 0.4966, -0.0563], ["H", "8f", 0.1485, 0.2288, 0.9039], ["H", "8f", 0.2409, 0.0089, 0.151], ["H", "8f", 0.217, 0.0788, 0.5235], ["H", "8f", 0.1908, 0.5876, 0.61], ["Cu", "4e", 0, -0.0772, 0.25], ["C", "8f", 0.2374, 0.0671, 0.0727], ["C", "8f", 0.173, 0.268, 0.0589], ["Br", "8f", 0.0427, 0.2543, 0.6001], ["Br", "8f", 0.1341, 0.12, 0.313]], "relaxed_in": "r²SCAN+rVV10", "starting_structure": "a measured one from the Crystallography Open Database"}, "values": {"band_gap_eV": 2.09, "gap_type": "direct", "valence_top_at": "Γ", "conduction_bottom_at": "Γ", "least_direct_gap_eV": 2.09, "sizes_of_the_largest_moments_within_atomic_spheres_μB": {"Cu": 0.61}}, "ground_state": {"method": "r²SCAN+rVV10", "program": "dft", "energy_above_hull_meV_per_atom": 109, "band_gap_eV": 0.72, "magnetic_order": "antiferromagnetic"}, "notes_on_the_results": {"notes": ["The conduction bands are as low at the zone-boundary point k = (1, 0, 0), to within 0.01 eV.", "The remaining notes are on the crystal's structure and ground state.", "The crystal's relaxation moved far from the starting structure.", "Its volume ends 18% smaller and its cell's a ends 41% longer than in the measured structure from which it began. The calculation leaves out thermal and zero-point expansion."]}, "run_times": {"this_property": ["HSE06 single point with band energies (46 atoms, 15 k-points, bands at 8 k-points, spin-polarised): 4.6 min on 16 vCPUs (Intel Xeon)."]}}